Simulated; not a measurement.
{"formula": "Ca5Ga2Sb6", "space_group": "Pbam", "property": "point defect", "of": {"defect": "N on Sb's site", "site": ["Sb", "4g", 0.1624, 0.8219, 0]}, "method": {"name": "HSE06 supercell at one k-point, with the atoms held where r²SCAN+rVV10 left them after a search in PBEsol, and corrected for its size", "program": "VASP 6.6.1, with our DFT code for the band gap and the permittivities, and pydefect 0.10.1 for the correction"}, "notes": ["An electron that might trap itself beside it wasn't sought. Only the nearest neighbours are listed, so longer bonds may be left out.", "The remaining notes are on the crystal's structure and ground state.", "The ground state's band edges weren't searched for again with spin–orbit coupling, so its gap with that may be too wide. The ground state's two gaps alone don't show whether spin–orbit coupling has inverted the bands."], "caution": "Some of these results are doubtful; see the notes after them.", "structure": {"cell": {"a": 12.056, "b": 13.959, "c": 4.439}, "sites": [["Ca", "2a", 0, 0, 0], ["Ca", "4g", 0.0914, 0.2475, 0], ["Ca", "4g", 0.1726, 0.516, 0], ["Ga", "4h", 0.1704, 0.7113, 0.5], ["Sb", "4g", 0.1624, 0.8219, 0], ["Sb", "4h", 0.0242, 0.4002, 0.5], ["Sb", "4h", 0.1553, 0.0922, 0.5]], "relaxed_in": "r²SCAN+rVV10", "starting_structure": "a calculated one from the Materials Project"}, "values": {"host_band_gap_eV": 0.37, "stable_charges": [0], "transition_levels": []}, "ground_state": {"method": "r²SCAN+rVV10", "program": "our DFT code", "energy_above_hull_meV_per_atom": 0, "magnetic_order": "none"}, "notes_on_the_results": {"notes": ["Charges from +2 to −2 were calculated, in a supercell of 78 atoms whose images lie 12.1 Å apart. There, at one mean-value k-point, away from Γ, VASP relaxed 17 defect structures with PBEsol, and then, with r²SCAN+rVV10, the best at each charge that the defect held. A relaxation stops, often at its first step in the second functional, once it is predicted to gain under 4 meV more in the first or 8 meV in the second, and that gain is counted. One that runs out of steps may have up to 50 meV left. The size correction (after Kumagai and Oba) uses a static permittivity of 17 to 21 by axis, from our DFT code's perturbation theory with r²SCAN. That functional gives this crystal a direct gap of only 0.14 eV, so the permittivity is a rough one, from a coarse k-mesh that avoids the points of high symmetry. Of three sites it is on the one that is lowest at a charge of 0, by 0.07 and 0.22 eV in PBEsol. Its other charges were started only there, and on another site its levels may differ.", "VASP then ran HSE06 on two of the defect's structures and on the perfect cell, with the atoms held. Those are the states that were stable in r²SCAN or might become so, and the hybrid hasn't tested any other charge. The valence-band top is the perfect cell's highest level, moved by r²SCAN's step from its k-point to the true top, and the gap of 0.4 eV is HSE06's by our DFT code. These values leave out spin–orbit coupling, which narrows the ground state's gap by 0.04 eV.", "The defect is neutral at every Fermi level, with no level found in the gap. No positive state was found to be stable in the gap. No negative state was found to be stable in the gap (though the crossing (0/−2) lies only 0.21 eV inside the conduction band).", "Counting from the valence-band top, the study from r²SCAN+rVV10's energies, in the same gap, has no level in the gap.", "At a charge of 0, it has 2 Ga at 2.02 Å and 3 Ca at 2.44 to 2.81 Å, where Sb had 2 Ga at 2.71 Å and 3 Ca at 3.14 to 3.21 Å, and lies 0.6 Å off the site, and one Ca atom has moved 1.1 Å towards the defect's site.", "The remaining notes are on the crystal's structure and ground state.", "In r²SCAN+rVV10, a gap as narrow as this crystal's is often half the real one, or less."], "on_the_method": {"known_error": "This sort of defect wasn't checked systematically, but donors' levels deeper than 0.1 eV were 0.3 eV from measured ones on average, and anion vacancies' 0.5 eV."}}, "run_times": {"this_property": ["Our DFT code, r²SCAN single point (26 atoms, 12 k-points): 32 s on 4 vCPUs (AMD EPYC).", "Our DFT code, r²SCAN single point (26 atoms, 81 k-points): 24 s on 16 vCPUs (AMD EPYC).", "Our DFT code, r²SCAN single point with band energies, 4 runs (26 atoms, 40 k-points): from 21 s (bands at 7 k-points) to 43 s (bands at 71 k-points) on 16 vCPUs (AMD EPYC), summing to 1.8 min.", "Our DFT code, HSE06 single point with band energies, 3 runs (26 atoms, 12 k-points): from 6.2 min (bands at 3 k-points) to 8.9 min (bands at 6 k-points) on 32 vCPUs (AMD EPYC), summing to 22 min.", "Our DFT code, r²SCAN single point with band energies (26 atoms, 32 k-points, bands at 4 k-points): 18 s on 16 vCPUs (AMD EPYC).", "Our DFT code, r²SCAN DFPT permittivity and Born charges with their ground state (26 atoms, 12 k-points): 11 min on 16 vCPUs (AMD EPYC).", "Our DFT code, r²SCAN DFPT Γ-point phonons with their ground state (26 atoms, 12 k-points): 43 min on 16 vCPUs (AMD EPYC).", "pydefect, finite-size charge corrections, 15 runs: 2 to 3 s each on 4 vCPUs (AMD EPYC), summing to 34 s.", "Its runs, timed or not, include those on the perfect crystal, and the semilocal search for the defect's structures."]}}